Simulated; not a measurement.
{"formula": "C12H36I4O6S6Zn", "space_group": "R-3", "property": "band gap", "method": {"name": "HSE06, without phonons or spin–orbit coupling, but for the values that name the coupling", "program": "dft", "known_error": ""}, "notes": ["HSE06's band edges were sought on its k-mesh, at points where the ground state's bands lie at or near their edges, and where its own levels pointed to a narrower gap. So a place that symmetry doesn't fix is usually taken from those bands, and is only rough.", "The change that spin–orbit coupling makes to the gap is from HSE06 made self-consistent with it.", "Coordinates of k are in the reciprocal axes of the conventional cell."], "structure": {"cell": {"a": 11.649, "c": 19.026}, "sites": [["Zn", "3a", 0, 0, 0], ["H", "18f", 0.0008, 0.3732, 0.2961], ["H", "18f", 0.0158, 0.7353, 0.1685], ["H", "18f", 0.0116, 0.7607, 0.651], ["H", "18f", 0.0136, 0.2486, 0.1949], ["H", "18f", 0.062, 0.613, 0.1898], ["H", "18f", 0.0501, 0.79, 0.3047], ["C", "18f", 0.0112, 0.6585, 0.9859], ["C", "18f", 0.0155, 0.3132, 0.1528], ["O", "18f", 0.0592, 0.1713, 0.0606], ["S", "18f", 0.044, 0.7874, 0.9244], ["I", "6c", 0, 0, 0.2505], ["I", "6c", 0, 0, 0.4234]], "relaxed_in": "r²SCAN+rVV10", "starting_structure": "a measured one from the Crystallography Open Database"}, "values": {"band_gap_eV": 2.49, "gap_type": "direct", "valence_top_at": "near k = (0, 0, 0.75)", "conduction_bottom_at": "near k = (0, 0, 0.75)", "least_direct_gap_eV": 2.49, "band_gap_with_spin_orbit_eV": 2.38, "least_direct_gap_with_spin_orbit_eV": 2.38}, "ground_state": {"method": "r²SCAN+rVV10", "program": "dft", "energy_above_hull_meV_per_atom": 123, "band_gap_eV": 2.1, "band_gap_with_spin_orbit_eV": 2.0, "magnetic_order": "none"}, "notes_on_the_results": {"notes": ["The remaining notes are on the crystal's structure and ground state.", "Its volume ends 7% smaller than in the measured structure from which it began. The calculation leaves out thermal and zero-point expansion."]}, "run_times": {"this_property": ["HSE06 single point with band energies (65 atoms, 3×3×3 k-mesh, bands at 5 k-points): 76 s on 32 vCPUs (Intel Xeon).", "HSE06 single point with band energies (65 atoms, 9 k-points, bands at 3 k-points): 29 s on 16 vCPUs (AMD EPYC).", "HSE06+SOC single point with band energies (65 atoms, 9 k-points, bands at 3 k-points): 6.1 min on 32 vCPUs (Intel Xeon).", "Together these used 4.0 vCPU-hours."]}}